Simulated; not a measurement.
{"formula": "YScZn17", "space_group": "R3m", "property": "relaxed structure and formation energy", "method": {"name": "r²SCAN", "program": "dft", "known_error": "On alloys and other crystals with few anions or none in our tests, it missed measured formation enthalpies by 0.05 eV per atom and volumes by 1.5% on average. Its competing phases and elements may have used any of our builds. Put on one zero, their energies agreed within 0.13 meV per atom in nine of ten, but about one magnetic run in fifty ended in another state."}, "notes": ["A learned potential took the relaxation's first steps, and DFT finished it. No distortion of lower symmetry was looked for, except any that an order of spins or orbitals brings, so the crystal may be unstable against one.", "The hull is built from a list of measured and predicted phases of these elements, in the same method. Most of those were relaxed by a learned potential and then loosely by DFT, which in a few left the potential's cell as it was.", "In our tests the cohesive energies of 22 transition metals missed by 0.4 eV per atom on average, and a compound carries its elements' errors in proportion.", "The states at the Fermi level are averaged over about 0.1 eV.", "A label such as Zn1 counts that element's sites, in the structure's order.", "The formation energy is relative to hcp Y (ferromagnetic in r²SCAN, unlike the real metal; the moments lower that metal by about 40 meV per Y atom), hcp Sc (ferromagnetic in r²SCAN, unlike the real metal; the moments lower that metal by about 40 meV per Sc atom) and hcp Zn.", "Our list of phases has no other structure of this formula, so none was compared."], "structure": {"cell": {"a": 8.794, "c": 12.912}, "sites": [["Y", "3a", 0, 0, 0], ["Sc", "3a", 0, 0, 0.3323], ["Zn", "3a", 0, 0, 0.5623], ["Zn", "3a", 0, 0, 0.762], ["Zn", "9b", 0.1644, 0.8356, 0.1503], ["Zn", "9b", 0.1684, 0.8316, 0.4993], ["Zn", "9b", 0.1737, 0.8263, 0.8456], ["Zn", "18c", 0.036, 0.3667, 0.3316]], "relaxed_in": "r²SCAN", "before_relaxation": {"source": "a calculated one from the Alexandria database", "space_group": "R3m", "cell": {"a": 8.913, "c": 13.107}, "sites": [["Y", "3a", 0, 0, 0], ["Sc", "3a", 0, 0, 0.3321], ["Zn", "3a", 0, 0, 0.5613], ["Zn", "3a", 0, 0, 0.762], ["Zn", "9b", 0.1646, 0.8354, 0.1492], ["Zn", "9b", 0.1694, 0.8306, 0.4999], ["Zn", "9b", 0.1754, 0.8246, 0.8463], ["Zn", "18c", 0.035, 0.3655, 0.3317]]}}, "values": {"formation_energy_eV_per_atom": -0.246, "energy_above_hull_meV_per_atom": 2, "cohesive_energy_eV_per_atom": 1.99, "band_gap_eV": 0.0, "states_at_fermi_level_per_eV_per_atom": 0.22, "unenhanced_sommerfeld_coefficient_mJ_per_K2_per_mol_of_atoms": 0.52, "density_g_per_cm3": 7.17, "volume_Å3_per_atom": 15.17, "magnetic_order": "none", "dimensions_of_bonding": 3, "is_polar": true, "nearest_neighbours_Å": {"Zn–Zn": 2.5, "Sc–Zn": 2.97, "Y–Zn": 3.07}, "neighbours": {"Y": "19 Zn at 3.07 to 3.35 Å", "Sc": "19 Zn at 2.97 to 3.43 Å", "Zn1": "13 Zn at 2.58 to 2.94 Å and 1 Sc at 2.97 Å", "Zn2": "13 Zn at 2.58 to 2.91 Å and 1 Y at 3.07 Å", "Zn3": "9 Zn at 2.50 to 2.77 Å, 1 Y at 3.17 Å and 2 Sc at 3.23 and 3.43 Å", "Zn4": "10 Zn at 2.53 to 2.69 Å, 1 Y at 3.31 Å and 1 Sc at 3.35 Å [icosahedron]", "Zn5": "9 Zn at 2.50 to 2.86 Å, 1 Sc at 3.14 Å and 2 Y at 3.31 and 3.35 Å [distorted icosahedron]", "Zn6": "10 Zn at 2.53 to 2.94 Å, 1 Sc at 3.08 Å and 1 Y at 3.11 Å"}, "lowest_mixture_of_other_formulas": [{"formula": "Sc2Zn17", "space_group": "R-3m", "share_of_atoms": 0.5, "formation_energy_eV_per_atom": -0.212, "structure_is_by_analogy": true}, {"formula": "Y2Zn17", "space_group": "R-3m", "share_of_atoms": 0.5, "formation_energy_eV_per_atom": -0.283, "structure_is_from": "the Materials Project"}], "energy_above_that_mixture_meV_per_atom": 2}, "notes_on_the_results": {"notes": ["The relaxed crystal is itself among the listed phases, one from Alexandria.", "No lower state came from starting with parallel or opposed spins."]}, "run_times": {"relaxation_and_ground_state": ["The learned potential PET-MAD, first guess at the structure, which DFT may not use (19 atoms): 13 s on 4 vCPUs (Intel Xeon).", "r²SCAN single point, 3 runs (19 atoms): from 17 s (32 k-points, spin-polarised) to 23 s (128 k-points, light settings) on 4 vCPUs (AMD EPYC), summing to 59 s.", "r²SCAN single point, 6 runs: from 11 s (19 atoms, 112 k-points, spin-polarised, light settings) to 47 s (38 atoms, 64 k-points, spin-polarised, light settings) on 16 vCPUs (AMD EPYC), summing to 2.3 min.", "r²SCAN relaxation, 2 runs (19 atoms, 4 steps): 17 s (175 k-points) and 23 s (400 k-points) on 16 vCPUs (AMD EPYC).", "r²SCAN single point with band energies (19 atoms, 175 k-points, bands at 98 k-points): 24 s on 16 vCPUs (AMD EPYC).", "Together these used 59 vCPU-minutes."]}}